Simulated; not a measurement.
{"formula": "SrCdCl4", "space_group": "I4_1/a", "property": "effective masses", "method": {"name": "r²SCAN+rVV10 without spin–orbit coupling or phonons, as the bare bands' conductivity masses, averaged over each edge's carriers at 300 K", "program": "The DFT code and BoltzTraP2 26.3.1", "known_error": "We have no test on bands as narrow as its holes', whose masses depend strongly on the functional, and whose real carriers often hop as small polarons, while in our tests the electrons' masses of 12 semiconductors were 8% off HSE06's."}, "notes": ["A carrier's mass is the harmonic mean over directions.", "The distance to the next band is the least at one k-point, among the states within 0.1 eV of the edge.", "Spin–orbit coupling splits a degenerate valence top, and can make the holes' density-of-states mass lighter.", "Coordinates of k are in the reciprocal axes of the conventional cell.", "The remaining notes are on the crystal's structure and ground state.", "The gap of a halide in r²SCAN+rVV10 is typically 25 to 35% too narrow, by our tests."], "structure": {"origin_choice": 2, "cell": {"a": 6.714, "c": 14.202}, "sites": [["Sr", "4a", 0, 0.25, 0.125], ["Cd", "4b", 0, 0.25, 0.625], ["Cl", "16f", 0.1811, 0.0123, 0.2847]], "relaxed_in": "r²SCAN+rVV10", "starting_structure": "a calculated one, made by putting other elements into a structure from the Materials Project or the Crystallography Open Database and relaxing it with the learned potential PET-OMat"}, "values": {"electron_mass_mₑ": 0.48, "electron_masses_by_direction_mₑ": {"in the ab plane": 0.43, "along c": 0.59}, "electron_density_of_states_mass_mₑ": 0.47, "effective_density_of_conduction_states_at_300_K_per_cm3": 8e+18, "conduction_bottom_at": "Γ", "distance_to_the_next_conduction_band_eV": 1.21, "hole_mass_mₑ": 5.6, "hole_masses_by_direction_mₑ": {"in the ab plane": 4.4, "along c": 13}, "hole_density_of_states_mass_mₑ": 12, "effective_density_of_valence_states_at_300_K_per_cm3": 1.1e+21, "valence_top_at": "zone-boundary point k = (0, 0, 1)", "distance_to_the_next_valence_band_eV": 0.0}, "ground_state": {"method": "r²SCAN+rVV10", "program": "dft", "energy_above_hull_meV_per_atom": 22, "magnetic_order": "none"}, "notes_on_the_results": {"notes": ["Two bands meet at the valence top, to within 5 meV."]}, "run_times": {"this_property": ["r²SCAN+rVV10 single point with band energies, 3 runs (12 atoms, 32 k-points): from 8 s (bands at 1 k-point) to 14 s (bands at 26 k-points) on 4 vCPUs, summing to 33 s.", "r²SCAN+rVV10 single point with band energies, 4 runs (12 atoms, 32 k-points): from 14 s to 27 s (both of those: bands at 320 k-points) on 16 vCPUs (Intel Xeon), summing to 83 s.", "BoltzTraP2, band interpolation and Boltzmann transport (12 atoms, 9 bands, 463 irreducible k-points): 11 s on 4 vCPUs (AMD EPYC).", "Together these used 25 vCPU-minutes."]}}